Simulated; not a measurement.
{"formula": "Si2ON2", "space_group": "Cmc2_1", "property": "point defect", "of": {"defect": "H on O's site"}, "method": {"name": "r²SCAN supercell at one k-point, searched from several starting structures in PBEsol, relaxed in VASP, given its energies by single points in our DFT code, corrected for its size, and set against HSE06's band edges, with VASP's changes of energy in a larger supercell of 160 atoms", "program": "VASP 6.6.1 for the supercells' structures, with our DFT code for their energies, our DFT code for the band edges and the permittivity, and pydefect 0.10.1 for the correction", "known_error": "This sort of defect wasn't checked systematically, but donors' levels deeper than 0.1 eV were 0.4 eV from measured ones on average, and anion vacancies' 0.6 eV; formation energies were 0.5 eV off for Schottky and Frenkel pairs, nearly all in halides, and a like calculation of neutral oxygen vacancies was 0.8 eV off; those tests had no larger supercell. All those tests but the oxygen vacancies' had VASP's energies for the supercells, and not our DFT code's. The cells weren't relaxed again in our DFT code, which would usually change the energies only slightly. A capture's relaxation and emission peak are more sensitive to that."}, "notes": ["Charges from +1 to −3 were calculated, in a supercell of 80 atoms whose images lie 10.5 Å apart. There, at one mean-value k-point, away from Γ, VASP relaxed 18 defect structures with PBEsol, and then, with r²SCAN, the best at each charge that the defect held. A relaxation stops, often at its first step in the second functional, once it is predicted to gain under 4 meV more in the first or 8 meV in the second, and that gain is counted. One that runs out of steps may have up to 50 meV left. The size correction (after Kumagai and Oba) uses a static permittivity of 5.3 to 6.4 by axis.", "A charge more negative than −1 would be unusual for this defect, and isn't counted. Its last electrons may be trapped on the host's atoms beside it. Whether a charge more negative than −1 is stable isn't known, since that turns on an energy that this method can't give.", "The remaining notes are on the crystal's structure and ground state.", "The gap in r²SCAN is typically 20 to 30% too narrow, by our tests."], "caution": "Some of these results are doubtful; see the notes after them.", "values": {"host_band_gap_eV": 6.61, "stable_charges": [1, -1], "further_charges_may_be_stable": true, "transition_levels": [{"charges": "+1/-1", "above_valence_band_eV": 3.78, "below_conduction_band_eV": 2.83}], "formation_energy_with_fermi_level_at_valence_band_top_eV": {"+1": -0.83, "0": 3.11, "-1": 6.73}, "formation_energy_with_fermi_level_in_mid_gap_eV": 2.47, "growth_for_these_energies": {"favours_the_defect": "most", "chemical_potentials_from_elements_at_0_K_eV": {"H": -0.71, "O": -4.66}, "in_equilibrium_with": ["H₂ gas at 1000 K and 1 bar", "elemental Si", "solid Si₃N₄ from the Materials Project"]}, "capture_of_a_carrier": {"charge_before": -1, "captures": "hole", "zero_phonon_line_eV": 3.62, "relaxation_energy_eV": null, "mean_phonon_energy_meV": null, "huang_rhys_factor": null, "classical_barrier_to_nonradiative_capture_eV": null, "emission_peak_if_radiative_eV": null, "emission_width_at_300_K_eV": null}}, "structure": {"cell": {"a": 8.885, "b": 5.501, "c": 4.856}, "sites": [["Si", "8b", 0.1768, 0.1506, 0], ["O", "4a", 0, 0.2108, 0.0513], ["N", "8b", 0.2183, 0.1241, 0.6552]], "relaxed_in": "r²SCAN", "starting_structure": "a measured one from the Crystallography Open Database"}, "ground_state": {"method": "r²SCAN", "program": "our DFT code", "energy_above_hull_meV_per_atom": 0, "magnetic_order": "none"}, "notes_on_the_results": {"notes": ["Aligned by the mean electrostatic potential, HSE06's valence-band top lies 0.71 eV below r²SCAN's, and its conduction-band bottom 0.27 eV above r²SCAN's, whose gap is 5.63 eV with the supercell's settings. Unless it is said below, a deep level stays put while those edges move, so its depth changes by that edge's shift.", "The formation energies and levels are from single points in our DFT code with r²SCAN, at the same k-point, on the structures that VASP relaxed: the perfect cell's and the defect's at charges of +1, 0, −1, −2 and −3. The elements' energies are our DFT code's too, as the chemical potentials are. The structures, the spins, the orbitals that decide which states count, the changes in the larger supercell and the relaxation that follows a capture are VASP's. So are r²SCAN's own gap and band edges above, and the energy by which the perfect crystal traps a carrier, which therefore compares only roughly with the energies here.", "With r²SCAN, VASP also relaxed the states that are stable or nearly so in a larger supercell, of 160 atoms whose images lie 13.2 Å apart, and corrected them likewise. That changed their energies by −0.03 eV at +1, −0.02 eV at 0, −0.03 eV at −1, −0.04 eV at −2 and −0.01 eV at −3. The results include those changes, while the structures, the relaxation that follows a capture and any other state's energy are the first cell's. Counting from the valence-band top, the first cell alone gave (+1/−1) at 3.78 eV; (−1/−2) at 6.42 eV. Not all of that is settled.", "The level (+1/−1) takes more than one electron at once (negative U), and there the charge 0 lies 0.16 eV higher.", "At a charge of +1, it has 2 Si at 1.70 Å, where O had 2 Si at 1.62 Å. At a charge of −1, it has 1 Si at 1.56 Å, where O had 2 Si at 1.62 Å (of which 1 Si is now 2.45 Å away), and lies 1.6 Å off the site. At a charge of −2, with one unpaired electron and 53% of the atoms' spin on two Si and one N, it has 1 Si at 1.58 Å, where O had 2 Si at 1.62 Å (of which 1 Si is now 2.34 Å away), and lies 1.5 Å off the site.", "At a charge of −3 it or the atoms near it can rearrange, but the best such structure that was found misses being stable by 0.23 eV where it comes nearest: it has 1 Si at 1.52 Å, where O had 2 Si at 1.62 Å (of which 1 Si is now 2.65 Å away), and lies 1.9 Å off the site, and one Si atom has moved 1.7 Å off its site.", "At a charge of −1 the defect can capture a hole from the valence-band top, which frees 3.62 eV. The energy that the atoms then give to phonons is too sensitive to the small forces that were left on the initial structure, so it isn't given, and nor is what follows from it. Any error in HSE06's gap passes into these energies. This capture is at the level (0/−1), 3.62 eV above the valence-band top and 2.98 eV below the conduction-band bottom. That isn't among the levels above, since the state at a charge of 0 misses being stable by 0.16 eV where it comes nearest. In that state, with one unpaired electron and 65% of the atoms' spin on two Si, it has 2 Si at 1.69 Å, where O had 2 Si at 1.62 Å. The hole is taken from its band's edge, though by this method it first traps itself in this crystal, by 0.26 eV, which would lower the zero-phonon line by as much.", "These numbers aren't settled, and are only for information. With the Fermi level at the valence-band top, the formation energy came out at 13.14 eV at a charge of −2 and 19.98 eV at −3. Counted from the valence-band top, the runs put the level (−1/−2) at 6.41 eV.", "H₂, N₂ and O₂ are taken as no richer than at 1000 K and 1 bar, and all else is at 0 K. Steam and hydrogen's other gaseous compounds are counted only as solids at 0 K, so in a crystal that hydrogen reduces easily the true formation energy is higher. With the Fermi level less than 0.83 eV above the valence-band top its energy is below zero, so it would form until it had pushed the Fermi level back.", "Only the nearest neighbours are listed, so longer bonds may be left out. HSE06 often makes so wide a gap too narrow, by a few tenths of an eV or, in the widest, by over 2 eV, so levels may lie further from one edge or both than is given, and one just inside the true gap may be missed. The edges' error also passes into the formation energies of charged states, and of those with a shallow or localised carrier.", "The functionals r²SCAN, HSE06 and DD-RSH-CAM agree that this defect can turn positive (a donor level) or negative (an acceptor level), but not on its charges: in r²SCAN and HSE06 it is stable at a charge of +1 and −1; in DD-RSH-CAM at +1, 0 and −1. A level counts here however deep it is, and needn't dope the crystal. Further charges may be stable in each. The one level that can be compared is (+1/−1): r²SCAN and HSE06 put it 57% and 57% of the way up their gaps, and differ by under 1% of the gap. These results aren't independent: each hybrid starts from r²SCAN's structures and spins and tries no other charge, and r²SCAN takes HSE06's band edges. The programs differ too, since r²SCAN's energies are our DFT code's and a hybrid's are VASP's, which can account for part of any disagreement. In r²SCAN, the two programs put this defect's levels up to 0.02 eV apart, or 0.3% of the gap."]}, "run_times": {"this_property": ["Our DFT code, r²SCAN single point, 7 runs: from 4 s (10 atoms, 72 k-points) to 50 s (80 atoms, 1 k-point, spin-polarised, charged cell) on 4 vCPUs, summing to 3.2 min.", "Our DFT code, HSE06 single point with band energies (10 atoms, 60 k-points, bands at 2 k-points): 28 s on 16 vCPUs (AMD EPYC).", "Our DFT code, r²SCAN single point with band energies (10 atoms, 180 k-points, bands at 4 k-points): 5 s on 4 vCPUs (AMD EPYC).", "Our DFT code, r²SCAN DFPT Γ-point phonons, permittivity and Born charges with their ground state (10 atoms, 72 k-points, further k-points of its own for the field's response): 14 s on 16 vCPUs (AMD EPYC).", "pydefect, finite-size charge corrections, 24 runs: 2 to 4 s each on 4 vCPUs (AMD EPYC), summing to 74 s.", "Its runs, timed or not, include those on the perfect crystal, and any on an element, but not those behind its hull of competing phases."]}}